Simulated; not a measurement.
{"formula": "AgHg2InS4", "space_group": "I-42m", "property": "dielectric response", "method": {"name": "r²SCAN perturbation theory for the field, and r²SCAN+rVV10 finite displacements for the vibrations, at 0 K", "program": "dft", "known_error": "In our tests against measurements, in r²SCAN, electronic permittivities were typically 5% off (81 crystals)."}, "notes": ["The remaining notes are on the crystal's structure and ground state.", "The ground state's two gaps alone don't show whether spin–orbit coupling has inverted the bands.", "r²SCAN+rVV10 puts Cu's and Ag's filled d levels too high, so such a compound's gap is typically 0.6 to 1.1 eV too narrow, and can close."], "caution": "Some of these results are doubtful; see the notes after them.", "structure": {"cell": {"a": 5.883, "c": 11.514}, "sites": [["Ag", "2a", 0, 0, 0], ["Hg", "4d", 0, 0.5, 0.25], ["In", "2b", 0, 0, 0.5], ["S", "8i", 0.2457, 0.2457, 0.3789]], "relaxed_in": "r²SCAN+rVV10", "starting_structure": "a calculated one from the Alexandria database"}, "values": {"static_permittivity": null, "electronic_permittivity": null, "ionic_permittivity": null, "refractive_index": null, "principal_refractive_indices": null, "birefringence": null, "reflectance_below_the_gap": null, "electronic_polarisability_Å3_per_formula_unit": null, "static_permittivity_tensor": null, "electronic_permittivity_tensor": null, "born_charges_e": null, "infrared_active_frequencies_cm-1": null, "permittivity_that_each_adds": null, "other_optical_frequencies_cm-1": null, "highest_polar_longitudinal_frequency_cm-1": null}, "ground_state": {"method": "r²SCAN+rVV10", "program": "dft", "energy_above_hull_meV_per_atom": 23, "magnetic_order": "none"}, "notes_on_the_results": {"notes": ["The numbers that follow are only as calculated, and are too unsure to count as results. In r²SCAN+rVV10 the least direct gap is only 0.22 eV, which is too small for us to rely on the response to a field. The response to a field didn't converge with the k-points. The DFT code puts the error of ε∞ at 0.8.", "Electronic permittivity ε∞, with the ions held: 8.80 in the plane of a and b and 8.96 along c, with a mean of 8.86. Well below the gap and above the vibrations, the mean gives a refractive index of 2.976, and the birefringence is 0.028, with the higher index for a field along c. The least direct gap is only 0.22 eV in r²SCAN, whose gaps are usually too narrow, so the electronic permittivity and the figures that follow from it may be too large. In our tests r²SCAN's ε∞ was 7% above measurement in GaAs, but 29% in Cu₂O, whose band edge has d states.", "Born charges in e, as means over directions: Ag +1.25, Hg +2.79, In +2.94 (principal values +2.78, +2.78 and +3.28), S −2.44 (principal values −2.99, −2.72 and −1.62).", "Static permittivity, with the ions free and the cell held: 19.0 in the plane of a and b and 15.0 along c, with a mean of 17.7. Of the 8.80 that the ions add to the mean permittivity, 2.83 comes from the vibration at 208 cm⁻¹ (kinetic energy 81% S and 12% In), 2.54 from that at 21 cm⁻¹ (42% Ag, 41% Hg and 11% S) and 1.50 from that at 190 cm⁻¹ (81% S). The polar vibrations' mean frequency, weighted by what each adds and taken over inverse squares, is 38 cm⁻¹.", "Optical vibrations at Γ, without the longitudinal shift, in cm⁻¹: 21* (×2), 24, 47* (×2), 53*, 108* (×2), 118*, 190*, 208* (×2), 246* (×2), 251, 265, 280, 304*, 308* (×2), 311. Those marked * are infrared-active. The lowest optical vibration's kinetic energy is 42% Ag, 41% Hg and 11% S, and the highest one's 100% S. With the field that a long polar wave brings, the highest frequency in any direction is 323 cm⁻¹, and that vibration's kinetic energy is 84% S and 16% In.", "Spin–orbit coupling may invert the bands, and these values, which leave it out, could then be far off."]}, "run_times": {"this_property": ["r²SCAN+rVV10 finite-difference Γ-point phonons with their ground state, 2 runs (8 atoms): 2.4 min (200 k-points) and 6.0 min (800 k-points) on 16 vCPUs.", "r²SCAN DFPT permittivity and Born charges with their ground state, 2 runs (8 atoms): 37 min (200 k-points, 4,992-point non-uniform k-mesh for the field's response in a reduced basis) and 49 min (800 k-points) on 32 vCPUs.", "Together these used 48 vCPU-hours."]}}